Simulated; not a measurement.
{"formula": "Rb2ZrF6", "space_group": "P-3m1", "property": "band gap under pressure", "method": {"name": "r²SCAN, from cells of slightly less and more volume with the shape and atoms relaxed, at 0 K", "program": "dft", "known_error": "In our tests of r²SCAN on nine mostly stiff crystals without moments, the gap's dE/d ln V was on average 1.0 eV from the measured one and its dE/dP 7 meV per GPa, though a soft crystal's error per GPa can be many times that."}, "notes": ["The remaining notes are on the crystal's structure and ground state.", "The gap of a halide in r²SCAN is typically 25 to 35% too narrow, by our tests."], "caution": "Some of these results are doubtful; see the notes after them.", "values": {"gap_slope_with_pressure_meV_per_GPa": -11.7, "gap_slope_with_log_volume_eV": 0.33, "least_direct_gap_slope_with_log_volume_eV": 0.4, "hydrostatic_bulk_modulus_GPa": 28.0}, "structure": {"cell": {"a": 6.124, "c": 4.766}, "sites": [["Rb", "2d", "1/3", "2/3", 0.3019], ["Zr", "1a", 0, 0, 0], ["F", "6i", 0.1592, 0.8408, 0.7691]], "relaxed_in": "r²SCAN", "starting_structure": "a measured one from the Crystallography Open Database"}, "ground_state": {"method": "r²SCAN", "program": "dft", "energy_above_hull_meV_per_atom": 0, "band_gap_eV": 7.61, "magnetic_order": "none"}, "notes_on_the_results": {"notes": ["With 2% less and more volume (steps of 0.02 in ln V), and the shape and atoms relaxed, the pressure changes by +0.59 and −0.53 GPa, which is a bulk modulus of 28.0 GPa. Each 1% of volume changes a by 0.28% and c by 0.44%.", "The r²SCAN gap changes by −8 meV when squeezed and by +5 meV when stretched, so dE/d ln V is 0.33 eV and dE/dP is −11.7 meV per GPa.", "The least direct gap changes by −9 meV when squeezed and by +7 meV when stretched, so its dE/d ln V is 0.40 eV and its dE/dP is −14.3 meV per GPa.", "A slope of under 1 eV in the volume is within the method's error, so even its sign is unsure."]}, "run_times": {"this_property": ["r²SCAN relaxation in a fixed cell, 5 runs (9 atoms, 252 k-points): from 7 s (4 steps) to 12 s (2 steps) on 16 vCPUs (AMD EPYC), summing to 44 s.", "r²SCAN single point with band energies, 3 runs (9 atoms, 80 k-points, bands at 52 k-points): 12 s each on 4 vCPUs (AMD EPYC), summing to 36 s.", "Together these used 14 vCPU-minutes."]}}